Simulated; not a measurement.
{"formula": "Y5PtCu4", "space_group": "P4/mmm", "property": "optical response and colour of a metal", "method": {"name": "r²SCAN", "program": "dft", "known_error": "In our tests on 21 metals, its reflectance near 633 nm missed the measured one by 4 percentage points in the median, but by 19 to 28 in copper, TiN and AuAl₂, and in an earlier test by 38 in VN."}, "notes": ["The spectrum is that of independent particles, without local fields or spin–orbit coupling. The free electrons' damping isn't calculated, but taken as 0.1 eV. The transitions between bands are smeared by 0.1 eV, and their lifetimes, which would smooth peaks and dips, are left out.", "A reflectance is a flat surface's at normal incidence, and the colour is that of its mirror reflection in daylight. They and ε are means over polarisations. The film is free-standing and has that mean ε, and the sunlight is AM1.5G. The sphere is far smaller than the wavelength, and a value for a range is a mean over photon energy. The dip is the lowest clear local minimum from 390 to 750 nm, and its place is only rough.", "r²SCAN puts the filled d bands of Cu too high, so any transitions from them begin too low, in a true metal by some tenths of an eV.", "The lowest plasmon is taken as the first energy at which ε₁ rises through zero with an ε₂ under 2, or under 5 if that zero is sharp. The strongest peak of energy loss can lie far higher. Over 8 eV ε₁ often grazes zero, so the plasmon can be many eV wide, and another zero could have counted. Its energy hasn't been tested against measurement."], "values": {"unscreened_plasma_energy_of_free_electrons_eV": 4.83, "least_unscreened_plasma_energy_over_polarisations_eV": 4.03, "polarisation_of_plasmon_and_onset": "across c", "lowest_plasmon_eV": 12.08, "interband_onset_eV": null, "reflectance_percent": {"450 nm": 31, "550 nm": 40, "633 nm": 51, "650 nm": 56}, "permittivity_at_633_nm": {"ε1": -3.5, "ε2": 6.0}, "dip_in_reflectance": {"wavelength_nm": 410, "reflectance_percent": 29}, "interband_ε2": {"0.5 eV": 52, "0.75 eV": 49, "1 eV": 25, "1.25 eV": 14, "1.5 eV": 9.2, "2 eV": 5.9, "3 eV": 6.2, "5 eV": 10}, "plasmonic_quality_−ε1/ε2_at_633_nm": 0.59, "colour_CIELAB": {"L*": 70, "a*": 4, "b*": 12, "C*": 12}, "sunlight_absorbed_by_an_opaque_piece_percent": 39, "daylight_through_a_10_nm_film_percent": 51, "width_of_hyperbolic_range_eV": 0.0, "absorption_of_a_small_sphere_in_water_um2_per_um3": {"400 to 700 nm": 30, "700 to 1350 nm": 6.2}, "mean_interband_ε2_from_800_to_2500_nm": 28}, "structure": {"cell": {"a": 3.471, "c": 17.333}, "sites": [["Y", "1a", 0, 0, 0], ["Y", "2g", 0, 0, 0.2001], ["Y", "2g", 0, 0, 0.4007], ["Pt", "1d", 0.5, 0.5, 0.5], ["Cu", "2h", 0.5, 0.5, 0.0992], ["Cu", "2h", 0.5, 0.5, 0.2988]], "relaxed_in": "r²SCAN", "starting_structure": "a calculated one from the Alexandria database"}, "ground_state": {"method": "r²SCAN", "program": "dft", "energy_above_hull_meV_per_atom": 46, "magnetic_order": "none"}, "notes_on_the_results": {"notes": ["The free electrons' plasma energy is 4.83 eV (5.2 across c and 4.0 along c). The plasmon is given for light polarised across c, where the crystal conducts best. That polarisation's ε₁ first rises through zero at 2.52 eV, but with an ε₂ of 6.6 that is too damped to count as a plasmon. The lowest zero that is sharp, or has little loss, is the plasmon at 12.08 eV.", "Up to 8 eV, the mean ε₂ of the transitions between bands has a local peak of 11 at 4.8 eV. For light polarised across c, the ε₂ of the transitions between bands is already over 1 at 0.3 eV, the lowest energy that is looked at, so no onset is given. A clear window, in which it stays under 1 just above the plasmon, is looked for only where the plasmon lies under 5 eV.", "At 633 nm, depending on the polarisation, it reflects 51% across c and 49% along c, a contrast of 3 points by the unrounded values.", "Between 0.5 and 5 eV, a small sphere of it in water absorbs with its most prominent peak at 1.96 eV, where its cross-section for each volume is 35 μm² per μm³ and ε is −3.7 + 5.9i for the polarisation that absorbs most. By 5 eV that cross-section has risen further, to 52. The sphere's plasmon needs ε₁ near −3.5 and a small ε₂."]}, "run_times": {"this_property": ["r²SCAN single point with independent-particle optics (10 atoms, 324 k-points, 162-point k-mesh for the optics, 168 bands, k·p interpolation between the k-points): 1.8 min on 4 vCPUs (AMD EPYC)."]}}